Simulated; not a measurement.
{"formula": "CrGe", "space_group": "Amm2", "property": "Bader charges", "method": {"name": "r²SCAN, with Bader's analysis of the density", "program": "our DFT code", "known_error": "In our tests on over 100 crystals, our DFT code's and VASP's mean charges of an element differed by 0.01 e in the median, and by about 0.3 e at most, in perchlorates, where our DFT code's match a calculation with all the electrons."}, "notes": ["A Bader charge is not an oxidation state: in a salt it's usually smaller, and in an alloy it also counts how the atoms share the space.", "Our own script averages the atoms' charges, and gives any maximum of the density on a bond between two like atoms of a non-metal or metalloid to those atoms.", "Electrons between the atoms, as in an electride, count as an atom's unless the density has a maximum there.", "The remaining notes are on the crystal's structure and ground state.", "r²SCAN puts the magnetic metals Cr, Fe and Co too low in energy beside many of their compounds, so one that has been made can seem unstable, most of all where that element is among its competing phases.", "r²SCAN can give a metal moments that are too large, or that the real one lacks, and can choose the wrong order."], "caution": "The crystal's structure or ground state is in some doubt; see the notes after the results.", "structure": {"cell": {"a": 4.158, "b": 9.142, "c": 5.114}, "sites": [["Cr", "2a", 0, 0, 0], ["Cr", "4d", 0, 0.2426, 0.217], ["Ge", "2a", 0, 0, 0.5029], ["Ge", "4e", 0.5, 0.1634, 0.9613]], "relaxed_in": "r²SCAN", "starting_structure": "a calculated one from the Alexandria database"}, "values": {"mean_charges_e": {"Cr": 0.55, "Ge": -0.55}, "mean_basin_volumes_Å3": {"Cr": 11.5, "Ge": 20.9}}, "ground_state": {"method": "r²SCAN", "program": "our DFT code", "energy_above_hull_meV_per_atom": 57, "magnetic_order": "antiferromagnetic", "kind_of_order_is_decided_in_this_method": false}, "notes_on_the_results": {"notes": ["The remaining notes are on the crystal's structure and ground state.", "The crystal's relaxation began in space group P6/mmm with 6 atoms in the primitive cell, and didn't keep that symmetry.", "The magnetic order is undecided, since the lowest states are too close to rank with confidence.", "A non-collinear magnetic order, of which none was calculated, is likely to be lower."]}, "run_times": {"this_property": ["Our DFT code, r²SCAN single point with Bader charges (12 atoms, 600 k-points, spin-polarised): 64 s on 16 vCPUs (AMD EPYC)."]}}